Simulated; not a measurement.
{"formula": "RbSb2", "space_group": "C2/m", "property": "point defect", "of": {"defect": "Sn on Sb's site", "site": ["Sb", "4i", 0.0968, 0, 0.6093]}, "method": {"name": "DD-RSH-CAM supercell at one k-point, with the atoms held where r²SCAN+rVV10 left them after a search in PBEsol, and corrected for its size", "program": "VASP 6.6.1, with our DFT code for the band gap and the permittivities, and pydefect 0.10.1 for the correction", "known_error": "Four deep acceptors' levels were 0.4 to 1.2 eV deeper than measured."}, "notes": ["Only the nearest neighbours are listed, so longer bonds may be left out.", "The remaining notes are on the crystal's structure and ground state.", "Without spin–orbit coupling, a narrow gap in r²SCAN+rVV10 of a compound of Sb, Te, Hg or Tl can be too wide as well as too narrow."], "caution": "Some of these results are doubtful; see the notes after them.", "values": {"host_band_gap_eV": 1.1, "stable_charges": [0, -1], "further_charges_may_be_stable": true, "transition_levels": [{"charges": "0/-1", "above_valence_band_eV": null, "below_conduction_band_eV": null}]}, "structure": {"cell": {"a": 13.911, "b": 4.166, "c": 8.592, "beta": 105.25}, "sites": [["Rb", "4i", 0.1637, 0, 0.1993], ["Sb", "4i", 0.0968, 0, 0.6093], ["Sb", "4i", 0.4331, 0, 0.1847]], "relaxed_in": "r²SCAN+rVV10", "starting_structure": "a calculated one from the Materials Project"}, "ground_state": {"method": "r²SCAN+rVV10", "program": "our DFT code", "energy_above_hull_meV_per_atom": 0, "magnetic_order": "none"}, "notes_on_the_results": {"notes": ["Charges from +1 to −1 were calculated, in a supercell of 48 atoms whose images lie 12.0 Å apart. There, at one mean-value k-point, away from Γ, VASP relaxed nine defect structures with PBEsol, and then, with r²SCAN+rVV10, the best at each charge that the defect held. A relaxation stops, often at its first step in the second functional, once it is predicted to gain under 4 meV more in the first or 8 meV in the second, and that gain is counted. One that runs out of steps may have up to 50 meV left. The size correction (after Kumagai and Oba) uses a static permittivity of 7.3 to 12.7 by axis. Of two sites it is on the one that is lowest at a charge of −1, by 0.52 eV in PBEsol. Its other charges were started only there, and on another site its levels may differ.", "VASP then ran DD-RSH-CAM on three of the defect's structures and on the perfect cell, with the atoms held. Those are the states that were stable in r²SCAN or might become so, and the hybrid hasn't tested any other charge. The valence-band top is the perfect cell's highest level, moved by r²SCAN's step from its k-point to the true top, and the gap of 1.1 eV is DD-RSH-CAM's by our DFT code. These values leave out spin–orbit coupling, which narrows the ground state's gap by 0.05 eV. DD-RSH-CAM's share of exact exchange falls from 100% at short range to 12% at long range, which is the inverse of the crystal's electronic permittivity, and is half way between at 0.4 Å.", "A carrier is widely spread in the hybrid. In so small a cell its exchange with itself and the size correction then make its level too deep, so that isn't settled. In our tests such acceptors came out 0.15 to 0.35 eV deeper than measured.", "A charge of +1 isn't counted, since its last carriers are probably the band's own, which only so small a cell holds near the defect.", "As the Fermi level rises through the gap, the defect's charge seems to go from +1 to 0, then −1. (+1/0) isn't settled, and came out 0.05 eV above the valence-band top and 1.05 eV below the conduction-band bottom. (0/−1) isn't settled, and came out 0.39 eV above the valence-band top and 0.70 eV below the conduction-band bottom.", "Counting from the valence-band top, the study from r²SCAN+rVV10's energies, in HSE06's gap of 0.9 eV, has (0/−1) at 0.12 eV. That puts (0/−1) 0.77 eV below HSE06's conduction-band bottom.", "At a charge of −1, it has 3 Sb at 2.90 Å, where Sb had 3 Sb at 2.84 Å. At a charge of 0, with one unpaired electron and 57% of the atoms' spin on five Sb, it has 3 Sb at 2.88 to 2.92 Å, where Sb had 3 Sb at 2.84 Å. At a charge of +1, it has 3 Sb at 2.87 to 2.95 Å, where Sb had 3 Sb at 2.84 Å.", "At a charge of +1 a carrier has a wide orbital, which in so small a cell gains up to 0.18 eV too much by exchange with itself, so it may be bound that much less."]}, "run_times": {"this_property": ["Our DFT code, r²SCAN DFPT permittivity and Born charges with their ground state (6 atoms, 120 k-points, 605-point k-mesh for the density and further k-points of its own for the field's response): 53 s on 16 vCPUs (AMD EPYC).", "Our DFT code, RPA@r²SCAN dielectric matrix at one q-point with its ground state (6 atoms, 3 k-points, 1,002 empty bands, 150 eV screening cutoff): 12 s on 16 vCPUs (AMD EPYC).", "Our DFT code, DD-RSH-CAM single point (6 atoms, 80 k-points): 68 s on 16 vCPUs (AMD EPYC).", "Our DFT code, DD-RSH-CAM's screened stand-in single point with band energies (6 atoms, 80 k-points, bands at 4 k-points): 5.4 min on 16 vCPUs (Intel Xeon).", "Our DFT code, r²SCAN single point, 2 runs (6 atoms): 6 s (36 k-points) and 29 s (200 k-points) on 4 vCPUs.", "Our DFT code, r²SCAN single point with band energies (6 atoms, 120 k-points, bands at 168 k-points): 10 s on 16 vCPUs (AMD EPYC).", "Our DFT code, r²SCAN single point with band energies (6 atoms, 120 k-points, bands at 35 k-points): 13 s on 4 vCPUs (AMD EPYC).", "Our DFT code, HSE06 single point with band energies (6 atoms, 80 k-points, bands at 4 k-points): 2.6 min on 16 vCPUs (AMD EPYC).", "Our DFT code, r²SCAN single point with band energies (6 atoms, 96 k-points, bands at 4 k-points): 10 s on 4 vCPUs (AMD EPYC).", "Our DFT code, r²SCAN DFPT Γ-point phonons, permittivity and Born charges with their ground state (6 atoms, 120 k-points, 605-point k-mesh for the density and further k-points of its own for the field's response): 52 s on 16 vCPUs (AMD EPYC).", "pydefect, finite-size charge corrections, 11 runs: 2 to 3 s each on 4 vCPUs (AMD EPYC), summing to 23 s.", "Its runs, timed or not, include those on the perfect crystal, and the semilocal search for the defect's structures."]}}